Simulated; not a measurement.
{"formula": "Cs2AgNp3S8", "space_group": "P1", "property": "orbital make-up of the electronic states", "method": {"name": "r²SCAN+rVV10, with Löwdin's projections of the states", "program": "our DFT code", "known_error": "In our tests on 61 crystals, our DFT code and VASP agreed within 0.05 eV on a centre and 1 point on a share nine times in ten, but another choice of orbitals often changes a share by 10 to 60% of itself, and typically moves a centre by 0.1 eV, or by 0.3 for an early metal's d and 0.7 for a metal's p."}, "notes": ["Our DFT code projects the states on free atoms' orbitals, made orthogonal by Löwdin's method, and our own script averages over energy, so counts and shares are approximate.", "A shell's centre is the mean energy of the middle 80% of its filled states, over all its element's atoms, and its marks are the means around their 10% and 90% points. Its count includes its share of the bonds, so a formally empty shell has one too.", "Energies are from the valence-band top, and states are counted down to −12 eV, or −17 for Cs 5p, Np 6d and S 3p. A shell may have gaps between its marks, so its centre is a mean and needn't be a level. Weight in a distant band can pull a mark far out, and the centre too.", "In reality the 5f states of Np are much changed by spin–orbit coupling and by correlation, which are left out, so their figures are only a rough guide.", "The shares of the highest filled and the lowest empty state are means over any states that are degenerate with them. Those within 0.3 eV can differ, since a flatter band nearby can outweigh that state.", "The rest of the states lies in shells that aren't named, such as most elements' outer s, or in no orbital, as between the atoms. Most metals' empty p shells aren't projected on, so their neighbours' counts and shares take in part of that weight.", "The empty d shell of Cs isn't projected on, so the other atoms' shares take in part of that weight.", "The d shell of Np is wide enough to take in part of the neighbours' states, so its weight in the filled states can be too high.", "These states are calculated without spin–orbit coupling, which would split Cs 5p.", "The remaining notes are on the crystal's structure and ground state.", "A partly filled 5f shell has several states in r²SCAN, and a calculation can end in one that is up to 0.1 eV per atom above the lowest, with another gap and another ranking of the magnetic orders. An order of the 5f electrons can distort a crystal far more here than it really does: in our tests it strained a cubic one by 3.5%.", "The ground state's moments on neptunium are the spins alone, without the orbital moments that spin–orbit coupling brings. The real moments on neptunium, and their order, may be quite different, or they may vanish.", "r²SCAN puts the filled 5f levels of neptunium too high and the empty ones too low, so the real gap may be much wider than r²SCAN's.", "r²SCAN+rVV10 can choose the wrong magnetic order, or give one to a crystal that really has none."], "caution": "The crystal's structure or ground state is in some doubt; see the notes after the results.", "values": {"filled_shells": {"Cs 5p": {"electrons_per_atom": 6.0, "centre_eV": -8.33, "lower_mark_eV": -8.5, "upper_mark_eV": -8.2}, "Ag 4d": {"electrons_per_atom": 9.8, "centre_eV": -3.26, "lower_mark_eV": -4.0, "upper_mark_eV": -1.3}, "Np 6d": {"electrons_per_atom": 2.3, "centre_eV": null, "lower_mark_eV": null, "upper_mark_eV": -1.9}, "Np 5f": {"electrons_per_atom": 3.9, "centre_eV": -1.12, "lower_mark_eV": -2.3, "upper_mark_eV": -0.5}, "S 3p": {"electrons_per_atom": 4.5, "centre_eV": -2.37, "lower_mark_eV": -3.8, "upper_mark_eV": -1.0}}, "shares_within_0.3_eV_of_the_valence_band_top_percent": {"S 3p": 47, "Np 5f": 33, "Ag 4d": 13, "Np 6d": 3, "the rest": 3}, "shares_within_0.3_eV_of_the_conduction_band_bottom_percent": {"Np 5f": 71, "S 3p": 23, "Np 6d": 3, "Ag 4d": 1, "the rest": 3}, "shares_of_the_highest_filled_state_percent": {"S 3p": 56, "Np 5f": 31, "Ag 4d": 10, "Np 6d": 1, "the rest": 2}, "shares_of_the_lowest_empty_state_percent": {"Np 5f": 64, "S 3p": 23, "Np 6d": 6, "Ag 4d": 2, "the rest": 3}, "other_spins_edge_below_the_valence_band_top_eV": 0.23, "other_spins_edge_above_the_conduction_band_bottom_eV": 1.02, "top_and_bottom_have_opposite_spins": false}, "structure": {"cell": {"a": 7.867, "b": 7.933, "c": 8.473, "alpha": 102.9, "beta": 91.32, "gamma": 118.75}, "sites": [["Cs", "1a", 0, 0, 0], ["Cs", "1a", 0.3343, 0.6759, 0.0115], ["Ag", "1a", 0.4736, 0.9148, 0.5204], ["Np", "1a", 0.4178, 0.3434, 0.5028], ["Np", "1a", 0.9125, 0.838, 0.4931], ["Np", "1a", 0.9142, 0.3439, 0.5006], ["S", "1a", 0.0998, 0.7174, 0.6675], ["S", "1a", 0.112, 0.2303, 0.6781], ["S", "1a", 0.1957, 0.4246, 0.3264], ["S", "1a", 0.2235, 0.9575, 0.3341], ["S", "1a", 0.612, 0.7319, 0.6661], ["S", "1a", 0.649, 0.2831, 0.6928], ["S", "1a", 0.7143, 0.4491, 0.32], ["S", "1a", 0.7391, 0.9713, 0.3183]], "relaxed_in": "r²SCAN+rVV10", "starting_structure": "a calculated one from the Alexandria database"}, "ground_state": {"method": "r²SCAN+rVV10", "program": "our DFT code", "energy_above_hull_meV_per_atom": 100, "magnetic_order": "ferromagnetic", "kind_of_order_is_decided_in_this_method": false}, "notes_on_the_results": {"notes": ["Part of Np 6d lies far down, among the s bands, which pull its lower mark down to −12.2 eV, and can pull its centre too, which comes out at −4.49 eV, so neither is given as a value.", "The highest energy at which Cs 5p holds most of the states is −8.12 eV, and the next band begins 3.70 eV above that.", "The remaining notes are on the crystal's structure and ground state.", "The crystal's relaxation began in space group R3m with 14 atoms in the primitive cell, and didn't keep that symmetry.", "The magnetic order is undecided, since an order that lay near or below parallel spins in rougher runs has no final run on this structure."]}, "run_times": {"this_property": ["Our DFT code, r²SCAN+rVV10 single point with density of states, with its SCF unconverged (28 atoms, 36 k-points, 210-point k-mesh for the density of states, spin-polarised): 8.5 min on 16 vCPUs (AMD EPYC).", "Our DFT code, r²SCAN+rVV10 single point with density of states (28 atoms, 36 k-points, 210-point k-mesh for the density of states, spin-polarised): 45 min on 32 vCPUs (Intel Xeon).", "Together these used 26 vCPU-hours."]}}